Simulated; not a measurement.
{"formula": "CaMgSe2", "space_group": "R-3m", "property": "point defect", "of": {"defect": "interstitial H"}, "method": {"name": "DD-RSH-CAM supercell at one k-point, with the atoms held where r²SCAN left them after a search in PBEsol, and corrected for its size", "program": "VASP 6.6.1, with our DFT code for the band gap and the permittivities, and pydefect 0.10.1 for the correction", "known_error": "Hydrogen's levels were 0.13 eV from measured ones on average in eight semiconductors, though in wide gaps it came out deep where a shallow state is also seen."}, "notes": ["Charges from +1 to −1 were calculated, in a supercell of 48 atoms whose images lie 10.7 Å apart. There, at one mean-value k-point, away from Γ, VASP relaxed ten defect structures with PBEsol, and then, with r²SCAN, the best at each charge that the defect held. A relaxation stops, often at its first step in the second functional, once it is predicted to gain under 4 meV more in the first or 8 meV in the second, and that gain is counted. One that runs out of steps may have up to 50 meV left. The size correction (after Kumagai and Oba) uses a static permittivity of 13.6 to 13.7 by axis.", "VASP then ran DD-RSH-CAM on four of the defect's structures and on the perfect cell, with the atoms held. Those are the states that were stable in r²SCAN or might become so, and the hybrid hasn't tested any other charge. The valence-band top is the perfect cell's highest level, moved by r²SCAN's step from its k-point to the true top, and the gap of 3.9 eV is DD-RSH-CAM's by our DFT code. DD-RSH-CAM's share of exact exchange falls from 100% at short range to 18% at long range, which is the inverse of the crystal's electronic permittivity, and is half way between at 0.4 Å.", "Only its likeliest places were calculated, so a lower one may have been missed. Only the nearest neighbours are listed, so longer bonds may be left out.", "The remaining notes are on the crystal's structure and ground state.", "The gap in r²SCAN is typically 20 to 30% too narrow, by our tests."], "values": {"host_band_gap_eV": 3.93, "stable_charges": [1, -1], "transition_levels": [{"charges": "+1/-1", "above_valence_band_eV": 2.07, "below_conduction_band_eV": 1.86}]}, "structure": {"cell": {"a": 4.034, "c": 19.771}, "sites": [["Ca", "3a", 0, 0, 0], ["Mg", "3b", 0, 0, 0.5], ["Se", "6c", 0, 0, 0.2433]], "relaxed_in": "r²SCAN", "starting_structure": "a calculated one from the Alexandria database"}, "ground_state": {"method": "r²SCAN", "program": "our DFT code", "energy_above_hull_meV_per_atom": 27, "magnetic_order": "none"}, "notes_on_the_results": {"notes": ["As the Fermi level rises through the gap, the defect's charge goes from +1 to −1. (+1/−1) lies 2.07 eV above the valence-band top and 1.86 eV below the conduction-band bottom. It takes more than one electron at once (negative U), and there the charge 0 lies 0.47 eV higher.", "Counting from the valence-band top, the study from r²SCAN's energies, in HSE06's gap of 3.4 eV, has (+1/−1) at 1.67 eV. That puts (+1/−1) 1.69 eV below HSE06's conduction-band bottom.", "At a charge of +1, it has 1 Se at 1.56 Å. At a charge of −1, it has 3 Ca at 2.19 Å and 1 Mg at 2.44 Å."]}, "run_times": {"this_property": ["Our DFT code, r²SCAN DFPT permittivity and Born charges with their ground state (4 atoms, 108 k-points, further k-points of its own for the field's response): 21 s on 4 vCPUs (AMD EPYC).", "Our DFT code, RPA@r²SCAN dielectric matrix at one q-point with its ground state (4 atoms, 4 k-points, 834 empty bands, 150 eV screening cutoff): 13 s on 4 vCPUs (Intel Xeon).", "Our DFT code, DD-RSH-CAM single point (4 atoms, 108 k-points): 17 s on 16 vCPUs (Intel Xeon).", "Our DFT code, r²SCAN single point (4 atoms, 108 k-points): 3 s on 4 vCPUs (Intel Xeon).", "Our DFT code, HSE06 single point (4 atoms, 108 k-points): 6 s on 16 vCPUs (Intel Xeon).", "Our DFT code, r²SCAN single point with band energies (4 atoms, 196 k-points, bands at 4 k-points): 4 s on 4 vCPUs (Intel Xeon).", "Our DFT code, r²SCAN DFPT Γ-point phonons, permittivity and Born charges with their ground state (4 atoms, 108 k-points, further k-points of its own for the field's response): 26 s on 4 vCPUs (AMD EPYC).", "pydefect, finite-size charge corrections, 19 runs: 2 to 4 s each on 4 vCPUs (AMD EPYC), summing to 51 s.", "Its runs, timed or not, include those on the perfect crystal, and the semilocal search for the defect's structures."]}}